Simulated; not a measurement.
{"formula": "BaAgZnF7", "space_group": "P2_1/c", "property": "electric field gradients and quadrupole couplings", "method": {"name": "r²SCAN", "program": "dft", "known_error": "In our tests on 74 crystals, none a known magnet or with a U, 83 quadrupole couplings lay typically 10% from the measured ones, but small ones can be far off, and in four salts with nearly degenerate d orbitals Fe's Mössbauer splittings were mostly 1.6 to 3 times too large."}, "notes": ["The gradients are for atoms at rest. Vzz is the tensor's principal value of largest size. A coupling is the size of eQVzz/h, for the isotope's tabulated quadrupole moment Q (Stone, IAEA, INDC(NDS)-0833, 2021). A site's number counts its element's sites in the structure's order.", "The gradients are those of the magnetic state, whose order, uneven filling of the orbitals or slight distortion can give a site a gradient or an asymmetry that the structure's symmetry forbids. Where it makes a site's atoms differ, the largest is given. An NQR line leaves out the hyperfine field of that order, which would split it.", "The remaining notes are on the crystal's structure and ground state.", "r²SCAN can choose the wrong magnetic order, or give one to a crystal that really has none."], "caution": "Some of these results are doubtful; see the notes after them.", "values": {"sites": {"Ag": {"Vzz_1e21_V_per_m2": -1.95, "asymmetry": 0.08}, "Ba": {"Vzz_1e21_V_per_m2": -4.96, "asymmetry": 0.89, "isotope": "137Ba", "quadrupole_coupling_size_MHz": 28.3, "highest_NQR_line_MHz": 15.9}, "Zn": {"Vzz_1e21_V_per_m2": -4.17, "asymmetry": 0.19, "Vzz_axis": "towards a neighbouring F", "isotope": "67Zn", "quadrupole_coupling_size_MHz": 12.3, "highest_NQR_line_MHz": 3.66}, "F1": {"Vzz_1e21_V_per_m2": 10.2, "asymmetry": 0.65}, "F2": {"Vzz_1e21_V_per_m2": 15.9, "asymmetry": 0.2}, "F3": {"Vzz_1e21_V_per_m2": 13.3, "asymmetry": 0.62}, "F4": {"Vzz_1e21_V_per_m2": 11.5, "asymmetry": 0.21}, "F5": {"Vzz_1e21_V_per_m2": 13.6, "asymmetry": 0.49}, "F6": {"Vzz_1e21_V_per_m2": 6.85, "asymmetry": 0.42}, "F7": {"Vzz_1e21_V_per_m2": 10.8, "asymmetry": 0.37}}}, "structure": {"cell": {"a": 5.654, "b": 10.05, "c": 9.727, "beta": 92.89}, "sites": [["Ag", "4e", 0.1943, 0.1103, 0.3166], ["Ba", "4e", 0.264, 0.6795, 0.4966], ["Zn", "4e", 0.3083, 0.1052, 0.6925], ["F", "4e", 0.019, 0.2145, 0.7532], ["F", "4e", 0.1007, 0.0382, 0.1251], ["F", "4e", 0.1326, 0.5516, 0.1183], ["F", "4e", 0.2568, 0.2007, 0.5101], ["F", "4e", 0.3701, 0.5622, 0.8783], ["F", "4e", 0.3992, 0.0389, 0.8718], ["F", "4e", 0.4915, 0.2148, 0.2541]], "relaxed_in": "r²SCAN", "starting_structure": "a calculated one from the Materials Project"}, "ground_state": {"method": "r²SCAN", "program": "dft", "energy_above_hull_meV_per_atom": 22, "magnetic_order": "antiferromagnetic"}, "notes_on_the_results": {"notes": ["Where the asymmetry is near 1, Vzz's sign and axis say little.", "The remaining notes are on the crystal's structure and ground state.", "Without a U, the gap in r²SCAN of a compound with moments on an open d shell can be several times too narrow."]}, "run_times": {"this_property": ["r²SCAN single point with electric field gradients (40 atoms, 72 k-points, spin-polarised): 2.1 min on 16 vCPUs (AMD EPYC)."]}}